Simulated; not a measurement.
{"property": "capture of carriers at a defect's level", "host": "4H-SiC", "formula": "SiC", "space_group": "P6_3mc", "defect": "P on a site of Si next to an interstitial O", "symbol": "P_Si–O_i", "level": "(+1/0)", "lies_on": "the hexagonal site of Si", "method": "Every value is calculated by DFT, and not measured, in our plane-wave PAW DFT code. Each is under its method's name: the screened hybrid HSE06; DD-r²SCAN, which is r²SCAN with a share of 1/ε∞ = 0.151 of unscreened exact exchange; the middle-range hybrid HISS; or plain r²SCAN, whose gap is too narrow. The cell has 160 sites, on r²SCAN's lattice, with a shifted 2×2×2 k-mesh and smooth cutoffs centred on 510 eV (HSE06 and HISS) and 540 eV (DD-r²SCAN and r²SCAN). Each charge's start came from a search of many sites, shapes and spins in r²SCAN and HSE06, on an earlier build. HSE06 relaxed those starts. To find two states that a downhill path joins, one charge's structure is then given the other charge and relaxed. Each method relaxed both states at those spins, and followed each along the line through the minima, with closed shells kept unpolarised. Lower electronic states were searched for at both minima's structures, and not at the other points. The points take a looser SCF tolerance than the default, which moved a test's energy by under 0.2 meV. Where the carrier leaves its orbital on the defect, the difference of the two curves is extended as a straight line. Levels have Kumagai and Oba's correction (Phys. Rev. B 89, 195205), and count from that method's own band edges. The ions beyond the cell are added, as a second vibration that a point charge displaces, to the relaxation energies, Huang–Rhys factors, light, barriers and cross-sections. Cross-sections follow Alkauskas, Yan and Van de Walle (Phys. Rev. B 90, 075202), on each method's anharmonic curves. All take HSE06's electron–phonon coupling with the bands within 26 meV of the edge, uncorrected for the cell's charge, and a point charge's Sommerfeld factor at HSE06's harmonic mean mass. That analysis is by our own code. There is no spin–orbit coupling, dispersion term, vibrational entropy or narrowing of the gap by vibrations.", "lab_check": {"result": "This kind missed most of the marks that were set before it was compared with measurements. Only its levels passed. The figures are HSE06's, mostly for Si, Ge and GaN, and no gate oxide or silicon nitride was checked.", "levels": "Passed in HSE06 and DD-r²SCAN, and missed in the other two. 55 of 57 were found, and missed by 0.13 eV on average (10% of the gap), and by up to 0.67. DD-r²SCAN's missed by 0.13, HISS's by 0.18 and r²SCAN's by 0.28. Differences within a host missed by 0.14 eV, which is 90% of their mean size, though those over 0.2 eV had the right sign in 93% of pairs. The only three in oxides (Ga₂O₃ and ZnO) were all about 0.4 eV too shallow (34 to 71% of their depth). HSE06's gaps of GaN and AlN are 8% too narrow, and the other hybrids' 5 to 16% too wide. Oxides' gaps may be further off.", "relaxation_energies": "Missed. 20 were too large by 0.17 eV on average (53% of the measured mean), as an offset and not a factor, and the other hybrids' were larger still. In GaN about 0.07 eV of that comes from how the measured ones are defined. Changes within a host were good to 28%, and those over 0.1 eV had the right sign in 96% of pairs. Ten phonon energies were 37% too low, largely as they leave out the ions beyond the cell.", "light": "Missed. All 16 energies were too low, by 0.45 eV on average (17%; DD-r²SCAN's missed by 12% and HISS's by 11%) and by up to 1.3 in ZnO, though changes over 0.2 eV within a host all had the right sign. Ten widths in GaN were within 11% on average, but their order was unreliable.", "cross_sections": "Missed badly. 30 of 44 got a value. The 16 that release under three times their relaxation energy were off by a median factor of 10, and by up to 10⁵. The other 14 were off by a median factor of about 6,000, and by up to 10¹⁰ or more, nearly all too low, as were all 7 at attractive centres.", "barriers": "Missed. The cross-sections' own had a value for only 11, which missed by 0.02 eV on average, or as much as their size. Of the 16 classical barriers on the curves, 8 were under 0.1 eV, and the rest were 0.12 to 2.3 eV. So a high barrier or a small cross-section here doesn't show that the real capture is slow."}, "known_error": "A random sample, of 69 levels of 25 defects, was repeated in HSE06 in a cell about twice as large, at one k-point. In gaps over 2 eV the levels moved by 0.3% of the gap on average, the relaxation energies by 1.5% of their mean and the barriers by 5% of theirs. In narrower gaps those were 1.3%, 7% and 27%, the last mostly in a few cases. Cross-sections typically moved under twofold, but at worst by over 10⁵ (in Ge). By the later, fuller set of those repeats, about one in nine distances between the minima, and one in seven Huang–Rhys factors, moved by 10% or more. Searching 26 crossings in all coordinates changed their barriers by about 20% of their mean, and lowered 5 by over 0.1 eV. In a small cell, VASP's HSE06 repeated 172 sums of the two relaxation energies to 0.3% of their mean in the wider gaps, and to 0.5% in the narrower. In one more it ended in another electronic state, and was 55% higher. A barrier that rests on an extended curve is rough. Searching 61 defects again, with three times the random moves, found a lower state at 7 of their 183 stable charges (4%).", "definitions": "Q is the mass-weighted distance along the straight line from the higher charge's minimum (x = 0) to the lower's (x = 1). A charge's relaxation energy is its energy at the other's structure above its own minimum. Its phonon energy is from the cell's curvature along Q about that minimum, and its Huang–Rhys factor counts the phonons in its relaxation. A barrier on the curves is the least classical energy at which the two states meet, with the carrier at its band's edge. Tunnelling or a crossing off the line can make a real activation energy far lower, and a repulsive centre's field adds to it. Marcus's is (released − λ)²/4λ, for the mean relaxation energy λ, where the two are within twofold. A capture is inverted if it releases more than the final charge's relaxation energy. Light's energies are vertical ones, between the level and that band's edge. They're given where they lie in the gap and both charges keep the carrier on the defect, and don't show that it glows. A width is at half height, for a Gaussian. It takes one vibration along the line for all those in the cell, and so is narrower than they would give wherever soft and stiff ones both take part. A cross-section is for direct capture by many phonons alone, into one final structure, and is the coefficient over √(3kT/m), with the density-of-states mass. It leaves out capture through excited or hydrogen-like states, other vibrations, Auger capture and light, so a real one can be far larger. The carrier is taken to be in its band, though many oxides trap holes by themselves. A host's atom between the sites, with an empty site beside it, has sometimes just swung aside by about 1 Å, with its bonds whole. A small v is a vacancy.", "notes_with_values_in_HSE06_unless_they_name_another_method": ["Some of these results are doubtful; see the notes after them."], "band_gap_eV": {"HSE06": 3.14, "DD-r²SCAN": 3.5, "HISS": 3.68, "r²SCAN": 2.61}, "level_above_valence_band_eV": {"HSE06": 2.5, "DD-r²SCAN": 2.6, "HISS": 2.92, "r²SCAN": 2.0}, "distance_between_the_minima_u½Å": {"HSE06": 1.08, "DD-r²SCAN": 1.12, "HISS": 1.13, "r²SCAN": 1.08}, "longest_move_of_an_atom_Å": {"HSE06": 0.13, "DD-r²SCAN": 0.13, "HISS": 0.13, "r²SCAN": 0.13}, "part_of_each_relaxation_energy_from_ions_beyond_the_cell_eV": 0.09, "states": [{"charge": 1, "net_spin_μB": 0, "structure_in_HSE06": "One P lies 0.42 Å from a 4-fold site of Si, with 1 O at 1.53 Å and 3 C at 1.77 to 1.79 Å. One O lies 0.98 Å from a 4-fold site of C, with 1 C at 1.40 Å and 1 P at 1.53 Å. Those two atoms are 1.53 Å apart.", "relaxation_energy_eV": {"HSE06": 0.62, "DD-r²SCAN": 0.68, "HISS": 0.72, "r²SCAN": 0.61}, "phonon_energy_meV": {"HSE06": 63, "DD-r²SCAN": 64, "HISS": 66, "r²SCAN": 63}, "Huang_Rhys_factor": {"HSE06": 9.2, "DD-r²SCAN": 10.0, "HISS": 10.0, "r²SCAN": 9.0}}, {"charge": 0, "net_spin_μB": 1, "structure_in_HSE06": "One P lies 0.55 Å from a 4-fold site of Si, with 1 O at 1.59 Å and 3 C at 1.81 to 1.83 Å. One O lies between the sites, with 1 C at 1.40 Å and 1 P at 1.59 Å. Those two atoms are 1.59 Å apart.", "relaxation_energy_eV": {"HSE06": 0.46, "DD-r²SCAN": 0.52, "HISS": 0.54, "r²SCAN": 0.45}, "phonon_energy_meV": {"HSE06": 55, "DD-r²SCAN": 57, "HISS": 59, "r²SCAN": 55}, "Huang_Rhys_factor": {"HSE06": 7.4, "DD-r²SCAN": 8.3, "HISS": 8.4, "r²SCAN": 7.4}}], "electron_capture": {"reaction": "P_Si–O_i(+1) + e⁻ → P_Si–O_i(0)", "centre": "attractive", "energy_released_eV": {"HSE06": 0.64, "DD-r²SCAN": 0.9, "HISS": 0.76, "r²SCAN": 0.6}, "barrier_rests_on_an_extended_curve_in": "HSE06, DD-r²SCAN, HISS and r²SCAN", "barrier_on_the_curves_eV": {"HSE06": 0.03, "HISS": 0.04, "r²SCAN": 0.02}, "Marcus's_barrier_eV": {"HSE06": 0.01, "DD-r²SCAN": 0.04, "HISS": 0.01, "r²SCAN": 0.0}, "emitted_light_eV": {"HSE06": 0.19, "DD-r²SCAN": 0.38, "HISS": 0.22, "r²SCAN": 0.15}, "absorbed_light_that_frees_the_carrier_eV": {"HSE06": 1.27, "DD-r²SCAN": 1.58, "HISS": 1.48, "r²SCAN": 1.21}, "doubts_on_the_cross_section": "A value over 1.2e-13 cm² passes what s-wave scattering allows at 300 K, so it only shows that the capture is very fast.", "direct_multiphonon_cross_section_at_300_K_cm²": {"HSE06": 1.3e-13, "DD-r²SCAN": 4e-14, "HISS": 1.2e-13, "r²SCAN": 1.5e-13}, "its_range_among_the_hybrids_in_decades": 0.5, "in_HSE06": {"coupling_eV_per_u½Å": 0.098, "coupling_taken_at": "P_Si–O_i(0)", "Sommerfeld_factor_at_300_K": 9.5, "coefficient_at_300_K_cm³_per_s": 2.5e-06, "cross_section_cm²": {"150 K": 2.4e-13, "450 K": 9e-14}, "its_activation_energy_near_300_K_eV": -0.02}}, "hole_capture": {"reaction": "P_Si–O_i(0) + h⁺ → P_Si–O_i(+1)", "centre": "neutral", "energy_released_eV": {"HSE06": 2.5, "DD-r²SCAN": 2.6, "HISS": 2.92, "r²SCAN": 2.0}, "Marcus's_barrier_eV": {"HSE06": 1.78, "DD-r²SCAN": 1.67, "HISS": 2.09, "r²SCAN": 1.03}, "emitted_light_eV": {"HSE06": 1.88, "DD-r²SCAN": 1.92, "HISS": 2.2, "r²SCAN": 1.4}, "its_width_at_0_K_eV": {"HSE06": 0.5, "DD-r²SCAN": 0.52, "HISS": 0.54, "r²SCAN": 0.49}, "absorbed_light_that_frees_the_carrier_eV": {"HSE06": 2.95, "DD-r²SCAN": 3.12, "HISS": 3.46, "r²SCAN": 2.45}, "doubts_on_the_cross_section": "In HSE06 the capture releases over three times its relaxation energy, where one vibration gives far too little, and other routes usually take over.", "direct_multiphonon_cross_section_at_300_K_cm²": {"HSE06": "under 1e-24", "DD-r²SCAN": "under 1e-24", "HISS": "under 1e-24", "r²SCAN": 3.5e-22}, "in_HSE06": {"coupling_eV_per_u½Å": 0.0041, "coupling_taken_at": "P_Si–O_i(+1)", "Sommerfeld_factor_at_300_K": 1.0}}, "agreement_between_methods": {"the_level_lies": {"in the gap's upper half": "HSE06, DD-r²SCAN, HISS and r²SCAN"}, "the_lower_barrier_on_the_curves_is": {"the electron's": "HSE06, DD-r²SCAN, HISS and r²SCAN"}, "the_electron's_capture_is": {"inverted": "HSE06, DD-r²SCAN, HISS and r²SCAN"}, "the_hole's_capture_is": {"inverted": "HSE06, DD-r²SCAN, HISS and r²SCAN"}, "range_of_λ_among_the_hybrids_as_percent_of_its_mean": 15}, "atoms_in_HSE06": {"orbital_that_takes_the_carrier": "By Löwdin's projections at x = 0.5 and one k-point, which can make like atoms differ, it has 27% on P1 (mostly p) and 7% on C4 (mostly p), and 8% on the half of the atoms that is furthest from the defect.", "bonds_and_near_distances_that_change_most_Å_from_+1_to_0": ["P1–O1 1.527 → 1.589", "Si3–C4 1.940 → 1.897", "Si2–C4 1.939 → 1.897", "C4–P1 1.793 → 1.834", "Si5–C2 1.933 → 1.894", "Si4–C2 1.938 → 1.899"], "columns": "atom | place at x = 0, in Å from the defect's middle | move to x = 1, in Å | moments at x = 0 and 1, in μB | Bader charges likewise", "nearest_atoms": ["O1 | 0.19 0.11 0.73 | 0.01 0.01 -0.07 | 0.00 0.02 | -1.50 -1.47", "P1 | -0.19 -0.11 -0.73 | 0.00 0.00 -0.13 | 0.00 0.26 | 2.95 2.41", "C1 | -0.26 -0.15 2.03 | -0.01 -0.01 -0.07 | 0.00 0.01 | -1.54 -1.56", "C2 | -0.23 -1.86 -1.03 | 0.00 -0.05 0.03 | 0.00 0.05 | -2.66 -2.67", "C3 | -1.72 0.73 -1.03 | -0.04 0.02 0.03 | 0.00 0.05 | -2.66 -2.67", "C4 | 1.32 0.76 -1.15 | 0.06 0.04 0.02 | 0.00 0.07 | -2.60 -2.60", "Si1 | 1.35 0.78 2.38 | -0.02 -0.01 -0.04 | 0.00 0.00 | 2.89 2.89", "Si2 | 1.31 2.52 -0.33 | 0.01 0.00 0.00 | 0.00 0.02 | 2.83 2.84", "Si3 | 2.83 -0.13 -0.32 | 0.01 0.01 0.00 | 0.00 0.02 | 2.83 2.84", "Si4 | 1.32 -2.78 -0.31 | -0.01 -0.01 0.01 | 0.00 0.02 | 2.84 2.85", "Si5 | -1.77 -2.78 -0.31 | 0.01 -0.01 0.01 | 0.00 0.02 | 2.85 2.85"]}, "curves_in_HSE06": {"columns": "x | Q in u½Å | the cell's energy in eV above its own minimum, of P_Si–O_i(+1) | of P_Si–O_i(0). Brackets mark a point that the curve leaves out, as one charge's electrons are changing their state there or before it, and a dash one that wasn't obtained.", "points": ["-2.11 | -2.28 | 2.604 | –", "-1.56 | -1.69 | 1.404 | –", "-1.03 | -1.11 | 0.605 | (1.308)", "-0.51 | -0.55 | 0.144 | (0.773)", "0.00 | 0.00 | 0.000 | 0.366", "0.25 | 0.27 | 0.034 | 0.214", "0.50 | 0.54 | 0.136 | 0.099", "0.75 | 0.81 | 0.303 | 0.026", "1.00 | 1.08 | 0.532 | 0.000", "1.59 | 1.72 | 1.303 | 0.155", "2.15 | 2.33 | 2.303 | 0.610", "2.73 | 2.95 | 3.559 | 1.398", "3.35 | 3.63 | 5.116 | 2.586"]}, "host_crystal": {"primitive_cell_Å": ["3.0779 0.0000 0.0000", "-1.5390 2.6655 0.0000", "0.0000 0.0000 10.0772"], "supercell_matrix": [[0, 4, 0], [2, -1, -1], [-5, -2, 0]], "nearest_image_Å": 12.3, "means_over_directions_in_r²SCAN": {"optical_permittivity": 6.64, "static_permittivity": 10.0, "mean_longitudinal_optical_phonon_meV": 121}, "masses_of_one_band_and_valley_in_HSE06": {"electron": {"density_of_states": 0.35, "harmonic_mean": 0.34}, "hole": {"density_of_states": 1.6, "harmonic_mean": 0.68}}}, "notes_on_the_results": {"notes_with_values_in_HSE06_unless_they_name_another_method": ["This P_Si–O_i(+1) lies 0.44 eV above the lowest that was found at that charge, which lies on the quasi-cubic site of Si. The level between the two charges' lowest states, which needs a change of site, is at 2.94 eV from the valence band's edge.", "P_Si–O_i(0) is never the lowest charge (a negative U), by at least 0.66 eV: +1 and -1 are equal at 2.27 eV from the valence band's edge, though their lowest states and its own aren't all on one kind of site."]}, "run_times": ["HSE06 relaxation and search for lower electronic states in our DFT code, 4 runs (161 atoms): 31 to 53 s each on one H100.", "HSE06 in our DFT code: both charges' relaxations, the points of both curves, and the searches for lower electronic states (161 atoms): 213 s on one H100.", "HSE06 relaxation of the perfect supercell, and band edges in the primitive cell, in our DFT code (160 atoms): 17 s on one H200.", "HSE06 electron–phonon couplings with the band edges in our DFT code (161 atoms): 156 s on one H100.", "DD-r²SCAN in our DFT code: both charges' relaxations, the points of both curves, and the searches for lower electronic states (161 atoms): 265 s on one H100.", "DD-r²SCAN relaxation of the perfect supercell, and band edges in the primitive cell, in our DFT code (160 atoms): 22 s on one H200.", "HISS in our DFT code: both charges' relaxations, the points of both curves, and the searches for lower electronic states (161 atoms): 330 s on one H100.", "HISS relaxation of the perfect supercell, and band edges in the primitive cell, in our DFT code (160 atoms): 24 s on one H200.", "r²SCAN in our DFT code: both charges' relaxations, the points of both curves, and the searches for lower electronic states (161 atoms): 1,317 s on 32 vCPUs (Intel Xeon 6975P-C).", "r²SCAN relaxation of the perfect supercell, and band edges in the primitive cell, in our DFT code (160 atoms): 27 s on 32 vCPUs (AMD EPYC)."]}